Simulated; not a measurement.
{"formula": "HfMo2Fe9", "space_group": "R-3m", "property": "relaxed structure and formation energy", "method": {"name": "r²SCAN", "program": "dft", "known_error": "On magnetic metals in our tests, it missed measured formation enthalpies by 0.08 eV per atom and volumes by 2% on average. Its competing phases and elements may have used any of our builds. Put on one zero, their energies agreed within 0.13 meV per atom in nine of ten, but about one magnetic run in fifty ended in another state."}, "notes": ["A learned potential took the relaxation's first steps, and DFT finished it. No distortion of lower symmetry was looked for, except any that an order of spins or orbitals brings, so the crystal may be unstable against one.", "The values with spin–orbit coupling rest on a further run, with no atom moved and the spins started along c. All the others leave it out.", "The hull is built from a list of measured and predicted phases of these elements, in the same method. Most of those were relaxed by a learned potential and then loosely by DFT, which in a few left the potential's cell as it was.", "In our tests the cohesive energies of 22 transition metals missed by 0.4 eV per atom on average, and a compound carries its elements' errors in proportion.", "The states at the Fermi level are averaged over about 0.1 eV.", "A label such as Fe1 counts that element's sites, in the structure's order.", "The formation energy is relative to hcp Hf, bcc Mo and ferromagnetic bcc Fe.", "Our list of phases has no other structure of this formula, so none was compared.", "r²SCAN puts the magnetic metals Cr, Fe and Co too low in energy beside many of their compounds, so one that has been made can seem unstable, most of all where that element is among its competing phases. In our tests, the formation energies of CoSb, Co₂P, Zr₂Co, HfCo₂, FeGe, FeSi and Cr₃Si lay about 0.1 to 0.2 eV per atom above measured ones, but those of Pt's alloys with Cr or Fe (CrPt₃, FePt, FePt₃ and Fe₃Pt) lay about as far below.", "r²SCAN can give a metal moments that are too large, or that the real one lacks, and can choose the wrong order."], "structure": {"cell": {"a": 4.826, "c": 23.564}, "sites": [["Hf", "3a", 0, 0, 0], ["Mo", "6c", 0, 0, 0.1477], ["Fe", "3b", 0, 0, 0.5], ["Fe", "6c", 0, 0, 0.3331], ["Fe", "18h", 0.1655, 0.8345, 0.2482]], "relaxed_in": "r²SCAN", "before_relaxation": {"source": "a calculated one from the Alexandria database", "space_group": "R-3m", "cell": {"a": 4.745, "c": 23.342}, "sites": [["Hf", "3a", 0, 0, 0], ["Mo", "6c", 0, 0, 0.1423], ["Fe", "3b", 0, 0, 0.5], ["Fe", "6c", 0, 0, 0.3336], ["Fe", "18h", 0.1641, 0.8359, 0.2469]]}}, "values": {"formation_energy_eV_per_atom": 0.069, "energy_above_hull_meV_per_atom": 135, "cohesive_energy_eV_per_atom": 4.9, "band_gap_eV": 0.0, "states_at_fermi_level_per_eV_per_atom": 0.53, "unenhanced_sommerfeld_coefficient_mJ_per_K2_per_mol_of_atoms": 1.26, "density_g_per_cm3": 9.15, "volume_Å3_per_atom": 13.2, "magnetic_order": "ferromagnetic", "kind_of_order_is_decided_in_this_method": true, "net_moment_μB_per_formula_unit": 20.82, "formation_energy_with_spin_orbit_eV_per_atom": 0.068, "band_gap_with_spin_orbit_eV": 0.0, "states_at_fermi_level_with_spin_orbit_per_eV_per_atom": 0.55, "dimensions_of_bonding": 3, "is_polar": false, "nearest_neighbours_Å": {"Fe–Fe": 2.38, "Mo–Fe": 2.74, "Hf–Fe": 2.79}, "neighbours": {"Hf": "18 Fe (6 at 2.79 and 12 at 3.14 Å) and 2 Mo at 3.48 Å", "Mo": "12 Fe (3 at 2.74, 3 at 2.82 and 6 at 2.83 Å), 3 Mo at 2.93 Å and 1 Hf at 3.48 Å", "Fe1": "6 Fe at 2.38 Å and 6 Mo at 2.82 Å [icosahedron]", "Fe2": "9 Fe (3 at 2.43, 3 at 2.45 and 3 at 2.79 Å) and 3 Hf at 2.79 Å", "Fe3": "7 Fe at 2.38 to 2.45 Å, 3 Mo (1 at 2.74 and 2 at 2.83 Å) and 2 Hf at 3.14 Å [icosahedron]"}, "lowest_mixture_of_other_formulas": [{"formula": "HfFe5", "space_group": "F-43m", "share_of_atoms": 0.5, "formation_energy_eV_per_atom": -0.133, "structure_is_by_analogy": true}, {"formula": "Fe", "share_of_atoms": 0.333}, {"formula": "Mo", "share_of_atoms": 0.167}], "energy_above_that_mixture_meV_per_atom": 135}, "run_times": {"relaxation_and_ground_state": ["The learned potential PET-OMat, first guess at the structure, which DFT may not use (12 atoms): 12 s on 4 vCPUs (Intel Xeon).", "r²SCAN single point, 2 runs (12 atoms, spin-polarised): 17 s (64 k-points) and 56 s (256 k-points, light settings) on 4 vCPUs.", "r²SCAN relaxation, 3 runs (spin-polarised): from 20 s (12 atoms, 256 k-points, 7 steps) to 2.0 min (24 atoms, 128 k-points, 7 steps) on 16 vCPUs (Intel Xeon), summing to 3.8 min.", "r²SCAN single point, 8 runs (12 atoms, 256 k-points, light settings): from 12 s to 38 s (spin-polarised) on 4 vCPUs, summing to 2.8 min.", "r²SCAN single point, 10 runs (spin-polarised): from 10 s (24 atoms, 128 k-points, light settings) to 66 s (24 atoms, 392 k-points) on 16 vCPUs, summing to 4.8 min.", "r²SCAN single point with band energies (12 atoms, 784 k-points, bands at 154 k-points, spin-polarised): 49 s on 16 vCPUs (Intel Xeon).", "r²SCAN single point with density of states (12 atoms, 108 k-points, 864-point k-mesh for the density of states, spin-polarised): 14 s on 16 vCPUs (Intel Xeon).", "r²SCAN+SOC single point with density of states (12 atoms, 108 k-points, 864-point k-mesh for the density of states): 40 s on 16 vCPUs (Intel Xeon).", "Together these used 3.0 vCPU-hours."]}}